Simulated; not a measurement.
{"formula": "Ca2GaBi2", "space_group": "Cmc2_1", "property": "Bader charges", "method": {"name": "r²SCAN+rVV10, with Bader's analysis of the density", "program": "our DFT code", "known_error": "In our tests on over 100 crystals, our DFT code's and VASP's mean charges of an element differed by 0.01 e in the median, and by about 0.3 e at most, in perchlorates, where our DFT code's match a calculation with all the electrons."}, "notes": ["Sites are numbered by element in the order of the structure's list, and are given only where an element's atoms differ by 0.05 e or more.", "A Bader charge is not an oxidation state: in a salt it's usually smaller, and in an alloy it also counts how the atoms share the space.", "Our own script averages the atoms' charges, and gives any maximum of the density on a bond between two like atoms of a non-metal or metalloid to those atoms.", "Electrons between the atoms, as in an electride, count as an atom's unless the density has a maximum there.", "The values leave out spin–orbit coupling."], "structure": {"cell": {"a": 5.166, "b": 16.483, "c": 6.984}, "sites": [["Ca", "4a", 0, 0.0063, 0], ["Ca", "4a", 0, 0.2078, 0.2631], ["Ga", "4a", 0, 0.4001, 0.1746], ["Bi", "4a", 0, 0.1676, 0.7491], ["Bi", "4a", 0, 0.4264, 0.7607]], "relaxed_in": "r²SCAN+rVV10", "starting_structure": "a calculated one from the Alexandria database"}, "values": {"mean_charges_e": {"Ca": 1.37, "Ga": -0.13, "Bi": -1.31}, "charges_of_unlike_sites_e": {"Ca1": 1.34, "Ca2": 1.4}, "mean_basin_volumes_Å3": {"Ca": 16.0, "Ga": 23.7, "Bi": 46.5}}, "ground_state": {"method": "r²SCAN+rVV10", "program": "our DFT code", "energy_above_hull_meV_per_atom": 89, "magnetic_order": "none"}, "run_times": {"this_property": ["Our DFT code, r²SCAN+rVV10 single point with Bader charges (10 atoms, 320 k-points): 23 s on 16 vCPUs (AMD EPYC)."]}}